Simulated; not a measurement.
{"material": "amorphous Hf₀.₇Sc₀.₃O₁.₈₅ on 4H-SiC", "family": "amorphous insulators on GaN and silicon carbide", "design": {"channel": "4H-SiC", "host": "Hf", "guest": "Sc", "share": 0.3, "nitrogen": 0}, "what": "one periodic stack of amorphous Hf₀.₇Sc₀.₃O₁.₈₅ and 4H-SiC(0001), with two interfaces", "formula": "Hf23Sc10C120H24O73Si120", "method": "Quenched from the melt with the learned potential PET-MAD, and partly relaxed in r²SCAN with the channel's inner planes held. The barriers use this stack's line-up, HSE06 edges for the channel, and dielectric-dependent PBE0 edges for the vibrating glass. The channel is two mirrored halves, whose backs are capped with hydrogen and face each other across a gap.", "check_against_measurements": {"summary": "Barriers for holes were compared with 18 photoemission values from three groups, mostly of simple oxides on GaN. A change of insulator within one group's values was 0.63 eV off, against 1.03 eV for predicting no change, but among the metal oxides alone it was hardly better than predicting no change. Barriers for electrons failed the same check (1.6 eV off, no better than no change), and oxynitrides, the interface's own dipole and the other properties are unchecked.", "properties": {"barrier for holes": {"bar": "missed, with an error in a change of 0.63 eV, where 0.5 was allowed and predicting no change gives 1.03", "least_change_taken_as_resolved": "0.65 eV"}}, "failed": {"barrier for electrons": "an error in a change of 1.63 eV, against a bar of 0.50 and 1.60 for predicting no change"}}, "known_limit": "Against 12 measured cases on GaN and SiC, ten of this method's conduction edges were within about 0.8 eV, as often high as low. MgO's was about 3 eV too low, and that of an oxide of Al and Ti 1.5 eV too high. So a change in the barrier for electrons between insulators was no better than predicting none.", "caveats": ["By our own rule, a cell is partly crystallised if its cations' strongest Bragg peak is over half a perfect crystal's. Glassy ones have 0.15 to 0.4 of it, and some lie between.", "The hybrid's gaps of these glasses can miss those of real films by about 2 eV either way. Silica's is 9.9 eV against a measured 8.9 (Afanas'ev and Stesmans, 2000), and MgO's barriers on GaN are 2.3 eV for holes and 0.1 for electrons, against a measured 1.2 and 2.8 (Supardan and colleagues, 2019)."], "against_photoemission": "This very pair wasn't compared. In the check's HfO₂ on 4H-SiC, the insulator's conduction edge over the channel's valence edge is 0.23 eV above one group's measured value, and the barrier for holes is 0.57 eV above one group's measured value. This design may miss by another amount.", "quench_ps": 13.8, "partly_crystallised": false, "strongest_bragg_peak_of_the_cations": 0.337, "barriers_ev": {"electrons": 0.911, "holes": 2.157}, "r2scan_gap_at_one_k_point_ev": 3.087, "largest_force_left_ev_angstrom": 0.091, "structure_from_learned_potential": {"lattice_angstrom": [[9.228, 5.328, 0.0], [-9.228, 5.328, 0.0], [0.0, 0.0, 43.773]], "sites_fractional": [["Si", 0.9984, 0.4994, 0.6258], ["Si", 0.1641, 0.8301, 0.6265], ["Si", 0.9974, 0.9993, 0.6268], ["Si", 0.1645, 0.3331, 0.6262], ["Si", 0.3313, 0.6648, 0.6248], ["Si", 0.3286, 0.1622, 0.6265], ["Si", 0.4949, 0.4955, 0.6264], ["Si", 0.6657, 0.8339, 0.6258], ["Si", 0.4988, 0.9989, 0.626], ["Si", 0.6632, 0.3311, 0.6261], ["Si", 0.8344, 0.6644, 0.6272], ["Si", 0.8305, 0.1675, 0.6272], ["C", 0.1646, 0.6656, 0.6114], ["C", 0.331, 0.9976, 0.6124], ["C", 0.1644, 0.1659, 0.6122], ["C", 0.3306, 0.498, 0.6113], ["C", 0.4992, 0.8329, 0.6113], ["C", 0.4961, 0.3298, 0.612], ["C", 0.6654, 0.6648, 0.6134], ["C", 0.8319, 0.0012, 0.6121], ["C", 0.665, 0.1652, 0.6118], ["C", 0.831, 0.4978, 0.6117], ["C", 0.999, 0.8331, 0.6123], ["C", 0.9977, 0.3318, 0.6123], ["Si", 0.1661, 0.6666, 0.5685], ["Si", 0.3329, 0.9996, 0.5688], ["Si", 0.1663, 0.1665, 0.5688], ["Si", 0.3328, 0.4994, 0.5684], ["Si", 0.5001, 0.8335, 0.5684], ["Si", 0.4991, 0.3325, 0.5688], ["Si", 0.6665, 0.6662, 0.5692], ["Si", 0.8331, 0.0005, 0.5688], ["Si", 0.6665, 0.1663, 0.5687], ["Si", 0.8328, 0.4997, 0.5687], ["Si", 0.9998, 0.8333, 0.569], ["Si", 0.9993, 0.3328, 0.5688], ["C", 0.1667, 0.5, 0.5543], ["C", 0.3333, 0.8333, 0.5543], ["C", 0.1667, 1.0, 0.5543], ["C", 0.3333, 0.3333, 0.5543], ["C", 0.5, 0.6667, 0.5543], ["C", 0.5, 0.1667, 0.5543], ["C", 0.6667, 0.5, 0.5543], ["C", 0.8333, 0.8333, 0.5543], ["C", 0.6667, 1.0, 0.5543], ["C", 0.8333, 0.3333, 0.5543], ["C", 0.0, 0.6667, 0.5543], ["C", 0.0, 0.1667, 0.5543], ["Si", 0.1667, 0.5, 0.511], ["Si", 0.3333, 0.8333, 0.511], ["Si", 0.1667, 1.0, 0.511], ["Si", 0.3333, 0.3333, 0.511], ["Si", 0.5, 0.6667, 0.511], ["Si", 0.5, 0.1667, 0.511], ["Si", 0.6667, 0.5, 0.511], ["Si", 0.8333, 0.8333, 0.511], ["Si", 0.6667, 1.0, 0.511], ["Si", 0.8333, 0.3333, 0.511], ["Si", 0.0, 0.6667, 0.511], ["Si", 0.0, 0.1667, 0.511], ["C", 0.1667, 0.6667, 0.4966], ["C", 0.3333, 0.0, 0.4966], ["C", 0.1667, 0.1667, 0.4966], ["C", 0.3333, 0.5, 0.4966], ["C", 0.5, 0.8333, 0.4966], ["C", 0.5, 0.3333, 0.4966], ["C", 0.6667, 0.6667, 0.4966], ["C", 0.8333, 0.0, 0.4966], ["C", 0.6667, 0.1667, 0.4966], ["C", 0.8333, 0.5, 0.4966], ["C", 0.0, 0.8333, 0.4966], ["C", 0.0, 0.3333, 0.4966], ["Si", 0.1667, 0.6667, 0.4535], ["Si", 0.3333, 0.0, 0.4535], ["Si", 0.1667, 0.1667, 0.4535], ["Si", 0.3333, 0.5, 0.4535], ["Si", 0.5, 0.8333, 0.4535], ["Si", 0.5, 0.3333, 0.4535], ["Si", 0.6667, 0.6667, 0.4535], ["Si", 0.8333, 0.0, 0.4535], ["Si", 0.6667, 0.1667, 0.4535], ["Si", 0.8333, 0.5, 0.4535], ["Si", 0.0, 0.8333, 0.4535], ["Si", 0.0, 0.3333, 0.4535], ["C", 1.0, 0.5, 0.4392], ["C", 0.1667, 0.8333, 0.4392], ["C", 0.0, 0.0, 0.4392], ["C", 0.1667, 0.3333, 0.4392], ["C", 0.3333, 0.6667, 0.4392], ["C", 0.3333, 0.1667, 0.4392], ["C", 0.5, 0.5, 0.4392], ["C", 0.6667, 0.8333, 0.4392], ["C", 0.5, 1.0, 0.4392], ["C", 0.6667, 0.3333, 0.4392], ["C", 0.8333, 0.6667, 0.4392], ["C", 0.8333, 0.1667, 0.4392], ["Si", 1.0, 0.5, 0.396], ["Si", 0.1667, 0.8333, 0.396], ["Si", 0.0, 0.0, 0.396], ["Si", 0.1667, 0.3333, 0.396], ["Si", 0.3333, 0.6667, 0.396], ["Si", 0.3333, 0.1667, 0.396], ["Si", 0.5, 0.5, 0.396], ["Si", 0.6667, 0.8333, 0.396], ["Si", 0.5, 1.0, 0.396], ["Si", 0.6667, 0.3333, 0.396], ["Si", 0.8333, 0.6667, 0.396], ["Si", 0.8333, 0.1667, 0.396], ["C", 0.1667, 0.6667, 0.3816], ["C", 0.3333, 0.0, 0.3816], ["C", 0.1667, 0.1667, 0.3816], ["C", 0.3333, 0.5, 0.3816], ["C", 0.5, 0.8333, 0.3816], ["C", 0.5, 0.3333, 0.3816], ["C", 0.6667, 0.6667, 0.3816], ["C", 0.8333, 0.0, 0.3816], ["C", 0.6667, 0.1667, 0.3816], ["C", 0.8333, 0.5, 0.3816], ["C", 0.0, 0.8333, 0.3816], ["C", 0.0, 0.3333, 0.3816], ["H", 0.1667, 0.6667, 0.3571], ["H", 0.3333, 0.0, 0.3571], ["H", 0.1667, 0.1667, 0.3571], ["H", 0.3333, 0.5, 0.3571], ["H", 0.5, 0.8333, 0.3571], ["H", 0.5, 0.3333, 0.3571], ["H", 0.6667, 0.6667, 0.3571], ["H", 0.8333, 0.0, 0.3571], ["H", 0.6667, 0.1667, 0.3571], ["H", 0.8333, 0.5, 0.3571], ["H", 0.0, 0.8333, 0.3571], ["H", 0.0, 0.3333, 0.3571], ["Si", 0.0085, 0.5094, 0.9996], ["Si", 0.1738, 0.8429, 0.001], ["Si", 0.0038, 0.007, 0.999], ["Si", 0.1739, 0.3378, 0.0006], ["Si", 0.3355, 0.6691, 0.9981], ["Si", 0.3429, 0.1766, 0.9996], ["Si", 0.5102, 0.5084, 0.9994], ["Si", 0.6761, 0.8422, 0.9984], ["Si", 0.5053, 0.0049, 0.9997], ["Si", 0.6724, 0.3384, 0.9996], ["Si", 0.8436, 0.6724, 0.0004], ["Si", 0.8393, 0.1767, 0.0016], ["C", 0.1731, 0.6742, 0.0145], ["C", 0.3408, 0.0089, 0.0141], ["C", 0.1722, 0.17, 0.0138], ["C", 0.3407, 0.5053, 0.0136], ["C", 0.5051, 0.8361, 0.0125], ["C", 0.5069, 0.3407, 0.0144], ["C", 0.6754, 0.6749, 0.0133], ["C", 0.8384, 0.0068, 0.0143], ["C", 0.6699, 0.1716, 0.0146], ["C", 0.8393, 0.504, 0.014], ["C", 0.0049, 0.8411, 0.0144], ["C", 0.0083, 0.342, 0.0144], ["Si", 0.1678, 0.6677, 0.0574], ["Si", 0.3347, 0.0018, 0.0574], ["Si", 0.1675, 0.1669, 0.0573], ["Si", 0.3347, 0.5011, 0.0571], ["Si", 0.5008, 0.8334, 0.0567], ["Si", 0.5009, 0.3345, 0.0574], ["Si", 0.668, 0.6682, 0.0571], ["Si", 0.8339, 0.0005, 0.0574], ["Si", 0.6667, 0.1674, 0.0576], ["Si", 0.8343, 0.5005, 0.0574], ["Si", 0.0005, 0.8348, 0.0575], ["Si", 0.0016, 0.3352, 0.0576], ["C", 0.1667, 0.5, 0.0718], ["C", 0.3333, 0.8333, 0.0718], ["C", 0.1667, 1.0, 0.0718], ["C", 0.3333, 0.3333, 0.0718], ["C", 0.5, 0.6667, 0.0718], ["C", 0.5, 0.1667, 0.0718], ["C", 0.6667, 0.5, 0.0718], ["C", 0.8333, 0.8333, 0.0718], ["C", 0.6667, 1.0, 0.0718], ["C", 0.8333, 0.3333, 0.0718], ["C", 0.0, 0.6667, 0.0718], ["C", 0.0, 0.1667, 0.0718], ["Si", 0.1667, 0.5, 0.115], ["Si", 0.3333, 0.8333, 0.115], ["Si", 0.1667, 1.0, 0.115], ["Si", 0.3333, 0.3333, 0.115], ["Si", 0.5, 0.6667, 0.115], ["Si", 0.5, 0.1667, 0.115], ["Si", 0.6667, 0.5, 0.115], ["Si", 0.8333, 0.8333, 0.115], ["Si", 0.6667, 1.0, 0.115], ["Si", 0.8333, 0.3333, 0.115], ["Si", 0.0, 0.6667, 0.115], ["Si", 0.0, 0.1667, 0.115], ["C", 0.1667, 0.6667, 0.1294], ["C", 0.3333, 0.0, 0.1294], ["C", 0.1667, 0.1667, 0.1294], ["C", 0.3333, 0.5, 0.1294], ["C", 0.5, 0.8333, 0.1294], ["C", 0.5, 0.3333, 0.1294], ["C", 0.6667, 0.6667, 0.1294], ["C", 0.8333, 0.0, 0.1294], ["C", 0.6667, 0.1667, 0.1294], ["C", 0.8333, 0.5, 0.1294], ["C", 0.0, 0.8333, 0.1294], ["C", 0.0, 0.3333, 0.1294], ["Si", 0.1667, 0.6667, 0.1726], ["Si", 0.3333, 0.0, 0.1726], ["Si", 0.1667, 0.1667, 0.1726], ["Si", 0.3333, 0.5, 0.1726], ["Si", 0.5, 0.8333, 0.1726], ["Si", 0.5, 0.3333, 0.1726], ["Si", 0.6667, 0.6667, 0.1726], ["Si", 0.8333, 0.0, 0.1726], ["Si", 0.6667, 0.1667, 0.1726], ["Si", 0.8333, 0.5, 0.1726], ["Si", 0.0, 0.8333, 0.1726], ["Si", 0.0, 0.3333, 0.1726], ["C", 1.0, 0.5, 0.1868], ["C", 0.1667, 0.8333, 0.1868], ["C", 0.0, 0.0, 0.1868], ["C", 0.1667, 0.3333, 0.1868], ["C", 0.3333, 0.6667, 0.1868], ["C", 0.3333, 0.1667, 0.1868], ["C", 0.5, 0.5, 0.1868], ["C", 0.6667, 0.8333, 0.1868], ["C", 0.5, 1.0, 0.1868], ["C", 0.6667, 0.3333, 0.1868], ["C", 0.8333, 0.6667, 0.1868], ["C", 0.8333, 0.1667, 0.1868], ["Si", 1.0, 0.5, 0.2301], ["Si", 0.1667, 0.8333, 0.2301], ["Si", 0.0, 0.0, 0.2301], ["Si", 0.1667, 0.3333, 0.2301], ["Si", 0.3333, 0.6667, 0.2301], ["Si", 0.3333, 0.1667, 0.2301], ["Si", 0.5, 0.5, 0.2301], ["Si", 0.6667, 0.8333, 0.2301], ["Si", 0.5, 1.0, 0.2301], ["Si", 0.6667, 0.3333, 0.2301], ["Si", 0.8333, 0.6667, 0.2301], ["Si", 0.8333, 0.1667, 0.2301], ["C", 0.1667, 0.6667, 0.2445], ["C", 0.3333, 0.0, 0.2445], ["C", 0.1667, 0.1667, 0.2445], ["C", 0.3333, 0.5, 0.2445], ["C", 0.5, 0.8333, 0.2445], ["C", 0.5, 0.3333, 0.2445], ["C", 0.6667, 0.6667, 0.2445], ["C", 0.8333, 0.0, 0.2445], ["C", 0.6667, 0.1667, 0.2445], ["C", 0.8333, 0.5, 0.2445], ["C", 0.0, 0.8333, 0.2445], ["C", 0.0, 0.3333, 0.2445], ["H", 0.1667, 0.6667, 0.2689], ["H", 0.3333, 0.0, 0.2689], ["H", 0.1667, 0.1667, 0.2689], ["H", 0.3333, 0.5, 0.2689], ["H", 0.5, 0.8333, 0.2689], ["H", 0.5, 0.3333, 0.2689], ["H", 0.6667, 0.6667, 0.2689], ["H", 0.8333, 0.0, 0.2689], ["H", 0.6667, 0.1667, 0.2689], ["H", 0.8333, 0.5, 0.2689], ["H", 0.0, 0.8333, 0.2689], ["H", 0.0, 0.3333, 0.2689], ["O", 0.0214, 0.9986, 0.7737], ["Hf", 0.1541, 0.0212, 0.8115], ["Hf", 0.8486, 0.7327, 0.864], ["O", 0.6646, 0.3389, 0.9622], ["Sc", 0.541, 0.7214, 0.8075], ["O", 0.6664, 0.8475, 0.6638], ["O", 0.4606, 0.1246, 0.7117], ["O", 0.18, 0.1934, 0.8419], ["O", 0.8535, 0.3929, 0.7125], ["Sc", 0.1764, 0.4846, 0.9358], ["O", 0.8565, 0.1116, 0.8476], ["O", 0.3542, 0.1986, 0.9614], ["O", 0.6573, 0.3189, 0.6631], ["O", 0.7083, 0.7266, 0.7783], ["Sc", 0.3082, 0.3806, 0.8123], ["Hf", 0.056, 0.7044, 0.9334], ["O", 0.6361, 0.5502, 0.9044], ["Hf", 0.4817, 0.8142, 0.6901], ["O", 0.9822, 0.9141, 0.8419], ["O", 0.3393, 0.6707, 0.6619], ["O", 0.3107, 0.151, 0.6646], ["Hf", 0.1194, 0.1988, 0.751], ["O", 0.2584, 0.8468, 0.908], ["Hf", 0.2868, 0.6215, 0.7481], ["O", 0.2175, 0.718, 0.8394], ["O", 0.8276, 0.1721, 0.6658], ["O", 0.7004, 0.8553, 0.96], ["O", 0.7552, 0.0596, 0.7801], ["O", 0.2338, 0.1321, 0.7234], ["Hf", 0.5856, 0.5836, 0.7451], ["O", 0.4807, 0.83, 0.8923], ["Sc", 0.6667, 0.9308, 0.8677], ["O", 0.0657, 0.8191, 0.7213], ["O", 0.1194, 0.576, 0.7183], ["O", 0.8066, 0.8433, 0.7229], ["O", 0.3173, 0.6506, 0.9611], ["Hf", 0.8866, 0.2061, 0.8067], ["O", 0.8977, 0.6049, 0.8438], ["O", 0.1642, 0.0618, 0.8958], ["O", 0.4401, 0.7968, 0.7765], ["O", 0.6887, 0.0688, 0.9062], ["Hf", 0.4684, 0.5278, 0.8746], ["Hf", 0.2587, 0.9622, 0.7001], ["O", 0.3278, 0.0419, 0.8379], ["Hf", 0.3461, 0.1792, 0.8715], ["O", 0.4724, 0.4735, 0.6632], ["Hf", 0.4751, 0.9896, 0.9189], ["Hf", 0.5314, 0.3612, 0.9339], ["O", 0.8162, 0.9031, 0.8979], ["O", 0.2223, 0.3934, 0.7251], ["O", 0.6587, 0.2207, 0.746], ["O", 0.6505, 0.7145, 0.8531], ["Sc", 0.176, 0.1692, 0.9345], ["O", 0.3503, 0.8422, 0.7193], ["Hf", 0.9118, 0.7986, 0.755], ["Hf", 0.9594, 0.6219, 0.6965], ["O", 0.0208, 0.5255, 0.9619], ["Sc", 0.7505, 0.7225, 0.9329], ["O", 0.8519, 0.6589, 0.664], ["Hf", 0.4532, 0.2179, 0.7533], ["Hf", 0.7952, 0.432, 0.7581], ["O", 0.3121, 0.5419, 0.8977], ["Hf", 0.2707, 0.6964, 0.8808], ["Sc", 0.0454, 0.3821, 0.6975], ["O", 0.9246, 0.7358, 0.9062], ["O", 0.4887, 0.1761, 0.9037], ["O", 0.1654, 0.336, 0.6643], ["O", 0.1625, 0.8255, 0.6645], ["O", 0.0883, 0.2814, 0.7908], ["O", 0.5423, 0.8918, 0.8309], ["O", 0.6563, 0.0033, 0.712], ["O", 0.8626, 0.6761, 0.9626], ["Hf", 0.6679, 0.1988, 0.6963], ["O", 0.6079, 0.4119, 0.7718], ["O", 0.0006, 0.0195, 0.9609], ["O", 0.5034, 0.0021, 0.9625], ["O", 0.3627, 0.3334, 0.9058], ["O", 0.9862, 0.0004, 0.664], ["O", 0.1594, 0.573, 0.7828], ["O", 0.1771, 0.3324, 0.9629], ["O", 0.0047, 0.503, 0.6632], ["Sc", 0.5762, 0.997, 0.7565], ["O", 0.9662, 0.1701, 0.7202], ["O", 0.1725, 0.852, 0.9642], ["O", 0.8397, 0.1863, 0.9648], ["O", 0.7903, 0.5903, 0.7281], ["O", 0.4362, 0.0493, 0.7781], ["O", 0.019, 0.1975, 0.9116], ["O", 0.4796, 0.3894, 0.7228], ["O", 0.5332, 0.5165, 0.9617], ["O", 0.484, 0.6741, 0.7215], ["O", 0.4523, 0.3704, 0.8472], ["Hf", 0.8336, 0.0572, 0.933], ["O", 0.0894, 0.571, 0.9055], ["Sc", 0.3672, 0.8952, 0.8118], ["Sc", 0.0109, 0.0861, 0.872], ["Hf", 0.328, 0.3243, 0.6908], ["O", 0.4994, 0.9967, 0.6639], ["O", 0.4157, 0.5328, 0.7758], ["O", 0.2919, 0.2114, 0.783], ["O", 0.8744, 0.3841, 0.7981], ["Hf", 0.8401, 0.9934, 0.6937], ["Hf", 0.0391, 0.6217, 0.8106], ["O", 0.3775, 0.5657, 0.8364], ["O", 0.1502, 0.8423, 0.7978], ["O", 0.9153, 0.6335, 0.7776]]}, "structure_after_r2scan": {"lattice_angstrom": [[9.228, 5.328, 0.0], [-9.228, 5.328, 0.0], [0.0, 0.0, 43.773]], "sites_fractional": [["Si", 0.9956, 0.4963, 0.6258], ["Si", 0.162, 0.8279, 0.6262], ["Si", 0.9949, 0.9962, 0.6268], ["Si", 0.1618, 0.3302, 0.626], ["Si", 0.3284, 0.6617, 0.6246], ["Si", 0.3264, 0.1596, 0.6263], ["Si", 0.4919, 0.492, 0.6266], ["Si", 0.6626, 0.8301, 0.6257], ["Si", 0.4966, 0.9958, 0.626], ["Si", 0.6608, 0.3279, 0.6262], ["Si", 0.8319, 0.6613, 0.6272], ["Si", 0.828, 0.1643, 0.6272], ["C", 0.1621, 0.6629, 0.6115], ["C", 0.3295, 0.9954, 0.6123], ["C", 0.1621, 0.1633, 0.6122], ["C", 0.3285, 0.4955, 0.6113], ["C", 0.4967, 0.83, 0.6113], ["C", 0.4944, 0.3275, 0.6121], ["C", 0.6629, 0.6617, 0.6136], ["C", 0.8294, 0.998, 0.6123], ["C", 0.663, 0.1626, 0.6119], ["C", 0.8286, 0.4951, 0.6118], ["C", 0.9967, 0.8305, 0.6123], ["C", 0.9954, 0.3293, 0.6124], ["Si", 0.1656, 0.666, 0.5685], ["Si", 0.3327, 0.9993, 0.5688], ["Si", 0.1659, 0.1661, 0.5688], ["Si", 0.3324, 0.4989, 0.5685], ["Si", 0.4997, 0.8331, 0.5684], ["Si", 0.4989, 0.3321, 0.5688], ["Si", 0.666, 0.6655, 0.5693], ["Si", 0.8326, 1.0, 0.5689], ["Si", 0.6662, 0.1658, 0.5687], ["Si", 0.8324, 0.4991, 0.5688], ["Si", 0.9994, 0.8328, 0.569], ["Si", 0.999, 0.3323, 0.5688], ["C", 0.1667, 0.5, 0.5543], ["C", 0.3333, 0.8333, 0.5543], ["C", 0.1667, 1.0, 0.5543], ["C", 0.3333, 0.3333, 0.5543], ["C", 0.5, 0.6667, 0.5543], ["C", 0.5, 0.1667, 0.5543], ["C", 0.6667, 0.5, 0.5543], ["C", 0.8333, 0.8333, 0.5543], ["C", 0.6667, 1.0, 0.5543], ["C", 0.8333, 0.3333, 0.5543], ["C", 0.0, 0.6667, 0.5543], ["C", 0.0, 0.1667, 0.5543], ["Si", 0.1667, 0.5, 0.511], ["Si", 0.3333, 0.8333, 0.511], ["Si", 0.1667, 1.0, 0.511], ["Si", 0.3333, 0.3333, 0.511], ["Si", 0.5, 0.6667, 0.511], ["Si", 0.5, 0.1667, 0.511], ["Si", 0.6667, 0.5, 0.511], ["Si", 0.8333, 0.8333, 0.511], ["Si", 0.6667, 1.0, 0.511], ["Si", 0.8333, 0.3333, 0.511], ["Si", 0.0, 0.6667, 0.511], ["Si", 0.0, 0.1667, 0.511], ["C", 0.1667, 0.6667, 0.4966], ["C", 0.3333, 0.0, 0.4966], ["C", 0.1667, 0.1667, 0.4966], ["C", 0.3333, 0.5, 0.4966], ["C", 0.5, 0.8333, 0.4966], ["C", 0.5, 0.3333, 0.4966], ["C", 0.6667, 0.6667, 0.4966], ["C", 0.8333, 0.0, 0.4966], ["C", 0.6667, 0.1667, 0.4966], ["C", 0.8333, 0.5, 0.4966], ["C", 0.0, 0.8333, 0.4966], ["C", 0.0, 0.3333, 0.4966], ["Si", 0.1667, 0.6667, 0.4535], ["Si", 0.3333, 0.0, 0.4535], ["Si", 0.1667, 0.1667, 0.4535], ["Si", 0.3333, 0.5, 0.4535], ["Si", 0.5, 0.8333, 0.4535], ["Si", 0.5, 0.3333, 0.4535], ["Si", 0.6667, 0.6667, 0.4535], ["Si", 0.8333, 0.0, 0.4535], ["Si", 0.6667, 0.1667, 0.4535], ["Si", 0.8333, 0.5, 0.4535], ["Si", 0.0, 0.8333, 0.4535], ["Si", 0.0, 0.3333, 0.4535], ["C", 1.0, 0.5, 0.4392], ["C", 0.1667, 0.8333, 0.4392], ["C", 0.0, 0.0, 0.4392], ["C", 0.1667, 0.3333, 0.4392], ["C", 0.3333, 0.6667, 0.4392], ["C", 0.3333, 0.1667, 0.4392], ["C", 0.5, 0.5, 0.4392], ["C", 0.6667, 0.8333, 0.4392], ["C", 0.5, 1.0, 0.4392], ["C", 0.6667, 0.3333, 0.4392], ["C", 0.8333, 0.6667, 0.4392], ["C", 0.8333, 0.1667, 0.4392], ["Si", 1.0, 0.5, 0.396], ["Si", 0.1667, 0.8333, 0.396], ["Si", 0.0, 0.0, 0.396], ["Si", 0.1667, 0.3333, 0.396], ["Si", 0.3333, 0.6667, 0.396], ["Si", 0.3333, 0.1667, 0.396], ["Si", 0.5, 0.5, 0.396], ["Si", 0.6667, 0.8333, 0.396], ["Si", 0.5, 1.0, 0.396], ["Si", 0.6667, 0.3333, 0.396], ["Si", 0.8333, 0.6667, 0.396], ["Si", 0.8333, 0.1667, 0.396], ["C", 0.1667, 0.6667, 0.3816], ["C", 0.3333, 0.0, 0.3816], ["C", 0.1667, 0.1667, 0.3816], ["C", 0.3333, 0.5, 0.3816], ["C", 0.5, 0.8333, 0.3816], ["C", 0.5, 0.3333, 0.3816], ["C", 0.6667, 0.6667, 0.3816], ["C", 0.8333, 0.0, 0.3816], ["C", 0.6667, 0.1667, 0.3816], ["C", 0.8333, 0.5, 0.3816], ["C", 0.0, 0.8333, 0.3816], ["C", 0.0, 0.3333, 0.3816], ["H", 0.1667, 0.6667, 0.3571], ["H", 0.3333, 0.0, 0.3571], ["H", 0.1667, 0.1667, 0.3571], ["H", 0.3333, 0.5, 0.3571], ["H", 0.5, 0.8333, 0.3571], ["H", 0.5, 0.3333, 0.3571], ["H", 0.6667, 0.6667, 0.3571], ["H", 0.8333, 0.0, 0.3571], ["H", 0.6667, 0.1667, 0.3571], ["H", 0.8333, 0.5, 0.3571], ["H", 0.0, 0.8333, 0.3571], ["H", 0.0, 0.3333, 0.3571], ["Si", 0.0056, 0.5065, 1.0], ["Si", 0.171, 0.8396, 0.0009], ["Si", 0.0008, 0.0035, 0.9993], ["Si", 0.1708, 0.3346, 0.0004], ["Si", 0.3333, 0.6666, 0.9982], ["Si", 0.3394, 0.1732, 0.9998], ["Si", 0.5081, 0.5052, 0.9991], ["Si", 0.673, 0.8384, 0.9988], ["Si", 0.5027, 0.0016, 0.9998], ["Si", 0.6694, 0.3349, 0.9994], ["Si", 0.8412, 0.6698, 0.0005], ["Si", 0.8362, 0.173, 0.0013], ["C", 0.1711, 0.6718, 0.0146], ["C", 0.3383, 0.0058, 0.014], ["C", 0.1696, 0.1676, 0.0139], ["C", 0.3386, 0.5025, 0.0133], ["C", 0.5028, 0.8336, 0.0126], ["C", 0.5045, 0.3379, 0.0142], ["C", 0.6729, 0.6717, 0.0133], ["C", 0.8358, 0.004, 0.0143], ["C", 0.6677, 0.1689, 0.0144], ["C", 0.8364, 0.5011, 0.014], ["C", 0.003, 0.8383, 0.0145], ["C", 0.0054, 0.3389, 0.0142], ["Si", 0.1675, 0.6674, 0.0574], ["Si", 0.3343, 0.0012, 0.0573], ["Si", 0.167, 0.1664, 0.0573], ["Si", 0.3344, 0.5004, 0.057], ["Si", 0.5003, 0.8329, 0.0567], ["Si", 0.5005, 0.334, 0.0573], ["Si", 0.6676, 0.6676, 0.0571], ["Si", 0.8335, 0.0001, 0.0574], ["Si", 0.6663, 0.1669, 0.0575], ["Si", 0.8337, 0.4998, 0.0573], ["Si", 0.0002, 0.8343, 0.0575], ["Si", 0.0011, 0.3346, 0.0575], ["C", 0.1667, 0.5, 0.0718], ["C", 0.3333, 0.8333, 0.0718], ["C", 0.1667, 1.0, 0.0718], ["C", 0.3333, 0.3333, 0.0718], ["C", 0.5, 0.6667, 0.0718], ["C", 0.5, 0.1667, 0.0718], ["C", 0.6667, 0.5, 0.0718], ["C", 0.8333, 0.8333, 0.0718], ["C", 0.6667, 1.0, 0.0718], ["C", 0.8333, 0.3333, 0.0718], ["C", 0.0, 0.6667, 0.0718], ["C", 0.0, 0.1667, 0.0718], ["Si", 0.1667, 0.5, 0.115], ["Si", 0.3333, 0.8333, 0.115], ["Si", 0.1667, 1.0, 0.115], ["Si", 0.3333, 0.3333, 0.115], ["Si", 0.5, 0.6667, 0.115], ["Si", 0.5, 0.1667, 0.115], ["Si", 0.6667, 0.5, 0.115], ["Si", 0.8333, 0.8333, 0.115], ["Si", 0.6667, 1.0, 0.115], ["Si", 0.8333, 0.3333, 0.115], ["Si", 0.0, 0.6667, 0.115], ["Si", 0.0, 0.1667, 0.115], ["C", 0.1667, 0.6667, 0.1294], ["C", 0.3333, 0.0, 0.1294], ["C", 0.1667, 0.1667, 0.1294], ["C", 0.3333, 0.5, 0.1294], ["C", 0.5, 0.8333, 0.1294], ["C", 0.5, 0.3333, 0.1294], ["C", 0.6667, 0.6667, 0.1294], ["C", 0.8333, 0.0, 0.1294], ["C", 0.6667, 0.1667, 0.1294], ["C", 0.8333, 0.5, 0.1294], ["C", 0.0, 0.8333, 0.1294], ["C", 0.0, 0.3333, 0.1294], ["Si", 0.1667, 0.6667, 0.1726], ["Si", 0.3333, 0.0, 0.1726], ["Si", 0.1667, 0.1667, 0.1726], ["Si", 0.3333, 0.5, 0.1726], ["Si", 0.5, 0.8333, 0.1726], ["Si", 0.5, 0.3333, 0.1726], ["Si", 0.6667, 0.6667, 0.1726], ["Si", 0.8333, 0.0, 0.1726], ["Si", 0.6667, 0.1667, 0.1726], ["Si", 0.8333, 0.5, 0.1726], ["Si", 0.0, 0.8333, 0.1726], ["Si", 0.0, 0.3333, 0.1726], ["C", 1.0, 0.5, 0.1868], ["C", 0.1667, 0.8333, 0.1868], ["C", 0.0, 0.0, 0.1868], ["C", 0.1667, 0.3333, 0.1868], ["C", 0.3333, 0.6667, 0.1868], ["C", 0.3333, 0.1667, 0.1868], ["C", 0.5, 0.5, 0.1868], ["C", 0.6667, 0.8333, 0.1868], ["C", 0.5, 1.0, 0.1868], ["C", 0.6667, 0.3333, 0.1868], ["C", 0.8333, 0.6667, 0.1868], ["C", 0.8333, 0.1667, 0.1868], ["Si", 1.0, 0.5, 0.2301], ["Si", 0.1667, 0.8333, 0.2301], ["Si", 0.0, 0.0, 0.2301], ["Si", 0.1667, 0.3333, 0.2301], ["Si", 0.3333, 0.6667, 0.2301], ["Si", 0.3333, 0.1667, 0.2301], ["Si", 0.5, 0.5, 0.2301], ["Si", 0.6667, 0.8333, 0.2301], ["Si", 0.5, 1.0, 0.2301], ["Si", 0.6667, 0.3333, 0.2301], ["Si", 0.8333, 0.6667, 0.2301], ["Si", 0.8333, 0.1667, 0.2301], ["C", 0.1667, 0.6667, 0.2445], ["C", 0.3333, 0.0, 0.2445], ["C", 0.1667, 0.1667, 0.2445], ["C", 0.3333, 0.5, 0.2445], ["C", 0.5, 0.8333, 0.2445], ["C", 0.5, 0.3333, 0.2445], ["C", 0.6667, 0.6667, 0.2445], ["C", 0.8333, 0.0, 0.2445], ["C", 0.6667, 0.1667, 0.2445], ["C", 0.8333, 0.5, 0.2445], ["C", 0.0, 0.8333, 0.2445], ["C", 0.0, 0.3333, 0.2445], ["H", 0.1667, 0.6667, 0.2689], ["H", 0.3333, 0.0, 0.2689], ["H", 0.1667, 0.1667, 0.2689], ["H", 0.3333, 0.5, 0.2689], ["H", 0.5, 0.8333, 0.2689], ["H", 0.5, 0.3333, 0.2689], ["H", 0.6667, 0.6667, 0.2689], ["H", 0.8333, 0.0, 0.2689], ["H", 0.6667, 0.1667, 0.2689], ["H", 0.8333, 0.5, 0.2689], ["H", 0.0, 0.8333, 0.2689], ["H", 0.0, 0.3333, 0.2689], ["O", 0.0096, 0.9841, 0.7738], ["Hf", 0.1389, 0.0034, 0.812], ["Hf", 0.8309, 0.7098, 0.8643], ["O", 0.6588, 0.3332, 0.962], ["Sc", 0.5276, 0.7053, 0.8074], ["O", 0.6602, 0.8399, 0.6638], ["O", 0.449, 0.1104, 0.7117], ["O", 0.1654, 0.1743, 0.8423], ["O", 0.8425, 0.3796, 0.7128], ["Sc", 0.1709, 0.4825, 0.9366], ["O", 0.8421, 0.0927, 0.8475], ["O", 0.3471, 0.1937, 0.9615], ["O", 0.653, 0.3133, 0.6633], ["O", 0.6964, 0.7116, 0.7781], ["Sc", 0.2926, 0.3637, 0.8123], ["Hf", 0.0479, 0.6987, 0.9336], ["O", 0.6252, 0.5362, 0.9034], ["Hf", 0.475, 0.8036, 0.6901], ["O", 0.9679, 0.8935, 0.8426], ["O", 0.3334, 0.6645, 0.6617], ["O", 0.3084, 0.148, 0.6644], ["Hf", 0.1074, 0.1845, 0.751], ["O", 0.2481, 0.8369, 0.9075], ["Hf", 0.274, 0.6063, 0.7477], ["O", 0.2019, 0.7002, 0.8391], ["O", 0.8231, 0.1657, 0.6659], ["O", 0.6946, 0.8467, 0.9604], ["O", 0.7377, 0.0423, 0.7806], ["O", 0.2222, 0.119, 0.7235], ["Hf", 0.5723, 0.5671, 0.7452], ["O", 0.4674, 0.8154, 0.8926], ["Sc", 0.6531, 0.9139, 0.8679], ["O", 0.0541, 0.804, 0.7216], ["O", 0.1085, 0.564, 0.718], ["O", 0.802, 0.8355, 0.7224], ["O", 0.3161, 0.6484, 0.9611], ["Hf", 0.8708, 0.1884, 0.8068], ["O", 0.8827, 0.5858, 0.8435], ["O", 0.1527, 0.0473, 0.8963], ["O", 0.427, 0.7813, 0.7766], ["O", 0.6766, 0.0536, 0.9063], ["Hf", 0.4535, 0.5118, 0.8745], ["Hf", 0.2467, 0.9489, 0.7006], ["O", 0.3145, 0.0255, 0.838], ["Hf", 0.3323, 0.1629, 0.8715], ["O", 0.4662, 0.4673, 0.6635], ["Hf", 0.4647, 0.9764, 0.9192], ["Hf", 0.5217, 0.3478, 0.9337], ["O", 0.8009, 0.8855, 0.8984], ["O", 0.2115, 0.3827, 0.7259], ["O", 0.6449, 0.2058, 0.7461], ["O", 0.6355, 0.6982, 0.8527], ["Sc", 0.1661, 0.1611, 0.9343], ["O", 0.3422, 0.8301, 0.7194], ["Hf", 0.8994, 0.785, 0.755], ["Hf", 0.9451, 0.6071, 0.6966], ["O", 0.0177, 0.5221, 0.9623], ["Sc", 0.7353, 0.7061, 0.9334], ["O", 0.8465, 0.6543, 0.6641], ["Hf", 0.4403, 0.2035, 0.7536], ["Hf", 0.7813, 0.4162, 0.7582], ["O", 0.2992, 0.5294, 0.8977], ["Hf", 0.258, 0.684, 0.8807], ["Sc", 0.0345, 0.3699, 0.6972], ["O", 0.9108, 0.7193, 0.9061], ["O", 0.4773, 0.1623, 0.9037], ["O", 0.1597, 0.3301, 0.6643], ["O", 0.1611, 0.8232, 0.6641], ["O", 0.0721, 0.2619, 0.7913], ["O", 0.5256, 0.8739, 0.8314], ["O", 0.6488, 0.9921, 0.712], ["O", 0.8584, 0.6729, 0.9627], ["Hf", 0.6554, 0.1852, 0.6957], ["O", 0.5948, 0.3968, 0.7722], ["O", 0.9954, 0.0138, 0.9613], ["O", 0.4992, 0.9964, 0.9625], ["O", 0.3511, 0.3202, 0.9056], ["O", 0.9825, 0.9958, 0.6641], ["O", 0.1469, 0.5566, 0.7825], ["O", 0.1711, 0.328, 0.9627], ["O", 0.9964, 0.4949, 0.6633], ["Sc", 0.561, 0.9816, 0.756], ["O", 0.9568, 0.1597, 0.7202], ["O", 0.1686, 0.8469, 0.964], ["O", 0.8344, 0.1782, 0.9645], ["O", 0.7755, 0.5758, 0.7283], ["O", 0.4198, 0.0318, 0.7777], ["O", 0.0058, 0.18, 0.9111], ["O", 0.4671, 0.374, 0.723], ["O", 0.5327, 0.5122, 0.9611], ["O", 0.474, 0.6614, 0.7215], ["O", 0.4362, 0.3541, 0.8471], ["Hf", 0.8222, 0.0445, 0.9333], ["O", 0.0792, 0.5629, 0.9059], ["Sc", 0.3529, 0.8781, 0.8115], ["Sc", 0.9957, 0.0658, 0.8722], ["Hf", 0.3202, 0.3158, 0.6902], ["O", 0.4985, 0.9916, 0.664], ["O", 0.4045, 0.5177, 0.7762], ["O", 0.2794, 0.1967, 0.7832], ["O", 0.8612, 0.3678, 0.798], ["Hf", 0.833, 0.9841, 0.6933], ["Hf", 0.0248, 0.6042, 0.8102], ["O", 0.362, 0.549, 0.8363], ["O", 0.1353, 0.8256, 0.7979], ["O", 0.9045, 0.6183, 0.777]]}, "definitions": "The barrier for holes is the channel's valence edge less the insulator's, and that for electrons is the insulator's conduction edge less the channel's. By our own rule, the glass's valence edge passes over one filled level for every 20 anions, which in oxides usually puts it 0.2 to 0.7 eV under the highest, and with nitrogen can put it further. Its conduction edge passes over up to as many empty levels that are spread over fewer than ten atoms.", "run_times": ["r²SCAN and HSE06 on the channel's crystal (8 atoms): 8 s on 16 vCPUs (Intel Xeon).", "melt, quench and vibrations of the glass with PET-MAD, 6 runs (97 atoms): 1,925 to 2,149 s each on 4 vCPUs (AMD EPYC).", "r²SCAN relaxation of the glass in the DFT code, 6 runs (97 atoms): 108 to 354 s each on 16 vCPUs (AMD EPYC, Intel Xeon).", "levels of the glass in the DFT code, once with HSE06 and twice with dielectric-dependent PBE0, 6 runs (97 atoms): 325 to 1,279 s each on 16 vCPUs (AMD EPYC, Intel Xeon).", "melt and quench of the insulator on the channel with PET-MAD, 10 runs (274 atoms): 1,068 to 1,601 s each on 16 vCPUs (AMD EPYC).", "r²SCAN relaxation of the stack in the DFT code, 10 runs (370 atoms): 255 to 606 s each on 16 vCPUs (Intel Xeon)."]}